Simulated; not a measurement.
{"formula": "Sr3Ni2Rh7", "space_group": "R-3m", "property": "altermagnetism and spin splitting", "method": {"name": "r²SCAN", "program": "dft", "known_error": "Its classing of a given order agreed with a second analysis for all 137 antiferromagnets in our tests, so it is as sure as the calculated order and structure."}, "notes": ["The remaining notes are on the crystal's structure and ground state.", "r²SCAN can give a metal moments that are too large, or that the real one lacks, and can choose the wrong order."], "values": {"is_altermagnet": false, "largest_spin_moment_within_a_sphere_μB": 0.62}, "structure": {"cell": {"a": 5.372, "c": 25.373}, "sites": [["Sr", "3a", 0, 0, 0], ["Sr", "6c", 0, 0, 0.1402], ["Ni", "6c", 0, 0, 0.333], ["Rh", "3b", 0, 0, 0.5], ["Rh", "18h", 0.1654, 0.8346, 0.4108]], "relaxed_in": "r²SCAN", "starting_structure": "a calculated one from the Alexandria database"}, "ground_state": {"method": "r²SCAN", "program": "dft", "energy_above_hull_meV_per_atom": 23, "magnetic_order": "antiferromagnetic"}, "notes_on_the_results": {"notes": ["In the calculated order, spins are opposed in all of the Ni–Ni pairs at 3.10 Å. The real crystal's pattern can be another.", "It isn't an altermagnet, since an inversion takes one spin's atoms to the other's, which makes the two spins' bands the same at every k-point. None of the orders that were searched is one."]}}